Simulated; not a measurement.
{"formula": "ScB3O6", "space_group": "C2", "property": "Seebeck coefficient against doping and temperature", "of": {"carriers": "electrons"}, "method": {"name": "Boltzmann equation at a constant relaxation time, on HSE06's bands with spin–orbit coupling, as our own script fitted them to its levels and r²SCAN's", "program": "The DFT code and BoltzTraP2 26.3.1", "known_error": "In our only tests with gaps over 1 eV in r²SCAN, on three oxides and TiCoSb, whose gaps reach 2.2 eV, it fell short of all 14 measured coefficients, typically by a third."}, "notes": ["BoltzTraP2 interpolated the bands from 209 k-points that symmetry leaves distinct, and misses further points near the edges by about 1 meV.", "Each mass is that of one parabolic band with as many electrons and the same conductivity or Seebeck coefficient.", "While one sign of carrier conducts, the coefficient depends on how the relaxation time changes with energy, and not on its length. The second set of values has scattering in proportion to the density of states, which in doped crystals missed measurements by more, nearly always falling short, and sometimes had the wrong sign.", "The highest power factor is sought among the dopings of 10¹⁷ to 10²¹ per cm³ that give the coefficient the carriers' own sign, and leave the Fermi level within 0.5 eV of the gap.", "Doping only moves the Fermi level in the static crystal's bands, which is crude at 10²¹ per cm³. Phonon drag and polarons are left out, and whether the crystal can be so doped or so heated isn't calculated.", "The remaining notes are on the crystal's structure and ground state.", "The gap in r²SCAN is typically 20 to 30% too narrow, by our tests."], "caution": "Some of these results are doubtful; see the notes after them.", "values": {"net_doping_per_cm3": [1e+18, 1e+19, 1e+20, 1e+21], "seebeck_coefficient_microvolt_per_K": {"300 K": [-648, -449, -254, -75], "600 K": [-714, -516, -318, -127], "900 K": [-756, -558, -360, -167]}, "seebeck_coefficient_with_scattering_by_density_of_states_microvolt_per_K": {"300 K": [-613, -415, -227, -65], "600 K": [-690, -492, -295, -102], "900 K": [-726, -528, -330, -132]}, "seebeck_coefficient_by_axis_microvolt_per_K": {"best conducting": {"300 K": [-649, -450, -254, -75], "600 K": [-714, -516, -318, -125], "900 K": [-754, -556, -358, -164]}, "second": {"300 K": [-650, -451, -255, -76], "600 K": [-717, -518, -321, -129], "900 K": [-759, -561, -363, -170]}, "third": {"300 K": [-562, -364, -167, -3], "600 K": [-635, -437, -240, -78], "900 K": [-715, -517, -322, -165]}}, "conductivity_over_relaxation_time_1e18_per_ohm_m_s": {"300 K": [0.011, 0.11, 1.1, 9.9], "600 K": [0.0098, 0.098, 0.97, 8.8], "900 K": [0.0079, 0.079, 0.78, 7.0]}, "conductivity_over_relaxation_time_by_axis_1e18_per_ohm_m_s": {"best conducting": {"300 K": [0.018, 0.18, 1.7, 16], "600 K": [0.016, 0.16, 1.6, 14], "900 K": [0.013, 0.13, 1.3, 11]}, "second": {"300 K": [0.015, 0.15, 1.5, 13], "600 K": [0.013, 0.13, 1.3, 12], "900 K": [0.011, 0.11, 1.1, 9.7]}, "third": {"300 K": [0.00058, 0.0057, 0.048, 0.13], "600 K": [0.00026, 0.0026, 0.024, 0.12], "900 K": [0.00016, 0.0016, 0.015, 0.1]}}, "fermi_level_above_the_conduction_band_bottom_eV": {"300 K": [-0.13, -0.07, -0.01, 0.1], "600 K": [-0.32, -0.2, -0.07, 0.08], "900 K": [-0.52, -0.35, -0.17, 0.04]}, "conductivity_mass_in_electron_masses": {"300 K": [2.6, 2.6, 2.6, 2.9], "600 K": [2.9, 2.9, 2.9, 3.2], "900 K": [3.5, 3.6, 3.6, 4.1]}, "seebeck_mass_in_electron_masses": {"300 K": [3.3, 3.3, 3.2, 2.6], "600 K": [2.8, 2.8, 2.7, 2.4], "900 K": [2.6, 2.6, 2.5, 2.4]}, "highest_power_factor_over_relaxation_time_1e10_W_per_m_K2_s": {"300 K": 8.5, "600 K": 15, "900 K": 20}, "doping_at_that_power_factor_per_cm3": {"300 K": 3e+20, "600 K": 5e+20, "900 K": 8e+20}, "seebeck_coefficient_at_that_power_factor_microvolt_per_K": {"300 K": -165, "600 K": -176, "900 K": -182}, "gap_of_these_bands_eV": 6.21}, "structure": {"cell": {"a": 6.078, "b": 5.854, "c": 6.479, "beta": 94.95}, "sites": [["Sc", "2a", 0, 0, 0], ["B", "2b", 0, 0.8787, 0.5], ["B", "4c", 0.2181, 0.1877, 0.7052], ["O", "4c", 0.0531, 0.0212, 0.6874], ["O", "4c", 0.1869, 0.7414, 0.4657], ["O", "4c", 0.2458, 0.7659, 0.0943]], "relaxed_in": "r²SCAN", "starting_structure": "a calculated one, made by putting other elements into a structure from the Materials Project or the Crystallography Open Database and relaxing it with the learned potential PET-OMat"}, "ground_state": {"method": "r²SCAN", "program": "dft", "energy_above_hull_meV_per_atom": 42, "magnetic_order": "none"}, "notes_on_the_results": {"notes": ["The bands are r²SCAN's, corrected by a fit to HSE06's own levels at 65 k-points. Near the edges the fit misses a point that is left out of it by about 6 meV, on average.", "The bands have a gap of 6.21 eV, against a gap of 4.80 eV in r²SCAN with spin–orbit coupling.", "Within 0.3 eV of their bottom, the conduction bands have minima at Γ (one valley) and at the zone-boundary point k = (1, 0, −0.5) (one valley, 0.29 eV higher). Here k is in the reciprocal axes of the conventional cell. Valleys with a barrier of under 15 meV between them count as one.", "The values without an axis are for grains of all orientations side by side. In so low a symmetry the axes are the conductivity's principal ones, which are found anew at each doping and temperature. It can conduct under 5% as well along the third as it does at best, so the coefficient there is of little use."]}, "run_times": {"this_property": ["r²SCAN+SOC single point with band energies, 4 runs (10 atoms, 96 k-points): from 4 s (bands at 6 k-points) to 41 s (bands at 148 k-points) on 16 vCPUs, summing to 71 s.", "Gaussian-process model of a hybrid's correction to the bands, 3 runs: 2 to 4 s each on 4 vCPUs (AMD EPYC), summing to 9 s.", "HSE06+SOC single point with band energies, 2 runs (10 atoms, 48 k-points, light settings): 80 s (bands at 20 k-points) and 2.2 min (bands at 28 k-points) on 16 vCPUs (Intel Xeon).", "BoltzTraP2, band interpolation and Boltzmann transport (10 atoms, 16 bands, 209 irreducible k-points): 12 s on 4 vCPUs (AMD EPYC).", "BoltzTraP2, band interpolation and search for valleys (10 atoms, 16 bands, 209 irreducible k-points): 4 s on 4 vCPUs (AMD EPYC).", "Together these used 77 vCPU-minutes."]}}